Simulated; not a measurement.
{"series": "Exchange of Me in SiMe3Cl with a co-reactant, in the gas", "what_changes": "the co-reactant", "about": "These values are gathered from the members' own records, and the series may have further members that aren't given here. A pair of members is compared in the methods that have both. The methods disagree on it if two put it in opposite orders, each by more than any stated margin, and it's otherwise too close to tell if one is within that margin. Signs are counted likewise. A percentage is null where the mean size is within the margin. Agreement between methods doesn't show that they're right.", "quantities": [{"quantity": "the reaction's enthalpy at 298 K, in kJ/mol", "methods_and_checks": ["Single points, in Gaussian bases, on PBE0-D3(BJ) structures, with shared vibrational and spin–orbit terms. CCSD(T) is in a triple-zeta basis, with MP2's correction to quadruple zeta. A member may never have been made. The check that follows covers only the members that are marked as within it. On 30 measured exchange enthalpies (nearly all the mean, per ligand, of replacing all of a centre's halides, methyls or hydrides with HF or water), ωB97M-V is off by a mean of 5 kJ/mol (11%), and passes the marks that were set beforehand."], "members": [{"member": "HF, which leaves F on the centre and gives H–Me", "note": "It's within the check.", "ωB97M-V": -144.9, "PBE0-D3(BJ)": -135.8, "r²SCAN-D4": -150.6, "ωB97M(2)": -144.8, "CCSD(T)": -145.4}, {"member": "NH3, which leaves NH2 on the centre and gives H–Me", "note": "It's within the check.", "ωB97M-V": -62.7, "PBE0-D3(BJ)": -58.9, "r²SCAN-D4": -64.1, "ωB97M(2)": -63.1, "CCSD(T)": -63.4}, {"member": "H2O, which leaves OH on the centre and gives H–Me", "note": "It's within the check.", "ωB97M-V": -103.6, "PBE0-D3(BJ)": -96.9, "r²SCAN-D4": -107.7, "ωB97M(2)": -104.2, "CCSD(T)": -104.6}], "agreement": {"margin": 4.0, "all methods": {"on_each_member's_sign": {"agree": 3, "disagree": 0}, "on_each_pair's_order": {"agree": 3, "disagree": 0}}, "PBE0-D3(BJ) against ωB97M-V": {"on_each_member's_sign": {"agree": 3, "disagree": 0}, "on_each_pair's_order": {"agree": 3, "disagree": 0}, "mean_difference": 6.53, "mean_absolute_difference_as_percent_of_the_mean_size": 6.3, "mean_absolute_difference_in_changes_between_members_as_percent_of_their_mean_size": 6.4}, "r²SCAN-D4 against ωB97M-V": {"on_each_member's_sign": {"agree": 3, "disagree": 0}, "on_each_pair's_order": {"agree": 3, "disagree": 0}, "mean_difference": -3.73, "mean_absolute_difference_as_percent_of_the_mean_size": 3.6, "mean_absolute_difference_in_changes_between_members_as_percent_of_their_mean_size": 5.2}, "ωB97M(2) against ωB97M-V": {"on_each_member's_sign": {"agree": 3, "disagree": 0}, "on_each_pair's_order": {"agree": 3, "disagree": 0}, "mean_difference": -0.3, "mean_absolute_difference_as_percent_of_the_mean_size": 0.4, "mean_absolute_difference_in_changes_between_members_as_percent_of_their_mean_size": 0.9}, "CCSD(T) against ωB97M-V": {"on_each_member's_sign": {"agree": 3, "disagree": 0}, "on_each_pair's_order": {"agree": 3, "disagree": 0}, "mean_difference": -0.733, "mean_absolute_difference_as_percent_of_the_mean_size": 0.7, "mean_absolute_difference_in_changes_between_members_as_percent_of_their_mean_size": 0.6}}}, {"quantity": "the saddle point's enthalpy over the separate reactants at 298 K, in kJ/mol", "methods_and_checks": ["Single points, in Gaussian bases, on PBE0-D3(BJ) structures, with shared vibrational and spin–orbit terms. CCSD(T) is in a triple-zeta basis, with MP2's correction to quadruple zeta. A member may never have been made. The check that follows covers only the members that are marked as within it. A check on 9 measured activation energies (of β-hydride elimination from alkyls of B, Al and Ga, and of the decay of SiH4, Si2H6 and GeH4) missed its marks, as only 5 gave a saddle in PBE0. With ωB97M-V added for such saddles, 9 of the same cases give one, and ωB97M-V is off by a mean of 10 kJ/mol (6.3%), and most on Si2H6, whose saddle lies under its products. Its changes between like molecules are 83% off, and too few are clear for a verdict. Any complex of the two reactants isn't calculated here. Where a Lewis acid meets a base such as NH3 or H2O, the barrier from their complex can be higher by 100 kJ/mol or more."], "members": [{"member": "HF, which leaves F on the centre and gives H–Me", "ωB97M-V": 131.5, "PBE0-D3(BJ)": 127.3, "r²SCAN-D4": 116.7, "ωB97M(2)": 140.7, "CCSD(T)": 146.6}, {"member": "NH3, which leaves NH2 on the centre and gives H–Me", "ωB97M-V": 225.4, "PBE0-D3(BJ)": 212.5, "r²SCAN-D4": 210.5, "ωB97M(2)": 233.2, "CCSD(T)": 233.5}, {"member": "H2O, which leaves OH on the centre and gives H–Me", "ωB97M-V": 181.5, "PBE0-D3(BJ)": 173.5, "r²SCAN-D4": 166.4, "ωB97M(2)": 189.4, "CCSD(T)": 191.4}], "agreement": {"margin": 4.0, "all methods": {"on_each_member's_sign": {"agree": 3, "disagree": 0}, "on_each_pair's_order": {"agree": 3, "disagree": 0}}, "PBE0-D3(BJ) against ωB97M-V": {"on_each_member's_sign": {"agree": 3, "disagree": 0}, "on_each_pair's_order": {"agree": 3, "disagree": 0}, "mean_difference": -8.37, "mean_absolute_difference_as_percent_of_the_mean_size": 4.7, "mean_absolute_difference_in_changes_between_members_as_percent_of_their_mean_size": 9.3}, "r²SCAN-D4 against ωB97M-V": {"on_each_member's_sign": {"agree": 3, "disagree": 0}, "on_each_pair's_order": {"agree": 3, "disagree": 0}, "mean_difference": -14.9, "mean_absolute_difference_as_percent_of_the_mean_size": 8.3, "mean_absolute_difference_in_changes_between_members_as_percent_of_their_mean_size": 0.3}, "ωB97M(2) against ωB97M-V": {"on_each_member's_sign": {"agree": 3, "disagree": 0}, "on_each_pair's_order": {"agree": 3, "disagree": 0}, "mean_difference": 8.3, "mean_absolute_difference_as_percent_of_the_mean_size": 4.6, "mean_absolute_difference_in_changes_between_members_as_percent_of_their_mean_size": 1.5}, "CCSD(T) against ωB97M-V": {"on_each_member's_sign": {"agree": 3, "disagree": 0}, "on_each_pair's_order": {"agree": 3, "disagree": 0}, "mean_difference": 11.0, "mean_absolute_difference_as_percent_of_the_mean_size": 6.1, "mean_absolute_difference_in_changes_between_members_as_percent_of_their_mean_size": 7.5}}}]}